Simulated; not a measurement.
{"formula": "Sc4PdInGa2", "space_group": "R-3m", "property": "electric field gradients and quadrupole couplings", "method": {"name": "r²SCAN", "program": "our DFT code", "known_error": "In our tests on 74 crystals, 83 quadrupole couplings of various elements lay typically 10% from the measured ones, and within 25% four times in five, though small ones can be far off."}, "notes": ["The gradients are for atoms at rest. Vzz is the tensor's principal value of largest size. A coupling is the size of eQVzz/h, for the isotope's tabulated quadrupole moment Q (Stone, IAEA, INDC(NDS)-0833, 2021). A site's number counts its element's sites in the structure's order.", "Spin–orbit coupling is left out, which can move the gradients at and beside In. In our tests it moved some heavy elements' by next to nothing, and Bi's in Bi₂Se₃ by over half.", "The gradient at Pd is what is left of large parts that cancel. In our repeats of gradients over 0.3 × 10²¹ V/m² that passed our other checks, our DFT code's and VASP's sizes differed by over a quarter at 3 of 36 sites of Pd and 12 of 55 of Pt."], "caution": "Some of these results are doubtful; see the notes after them.", "values": {"sites": {"Sc1": {"Vzz_1e21_V_per_m2": -0.92, "asymmetry": 0.0, "isotope": "45Sc", "quadrupole_coupling_size_MHz": 4.91, "highest_NQR_line_MHz": 1.05}, "Sc2": {"Vzz_1e21_V_per_m2": 1.2, "asymmetry": 0.0, "isotope": "45Sc", "quadrupole_coupling_size_MHz": 6.38, "highest_NQR_line_MHz": 1.37}, "Pd": {"Vzz_1e21_V_per_m2": 3.56, "asymmetry": 0.0, "isotope": "105Pd", "quadrupole_coupling_size_MHz": 56.9, "highest_NQR_line_MHz": 17.1}, "In": {"Vzz_1e21_V_per_m2": -2.5, "asymmetry": 0.0, "isotope": "115In", "quadrupole_coupling_size_MHz": 46.8, "highest_NQR_line_MHz": 7.79}, "Ga": {"Vzz_1e21_V_per_m2": 0.84, "asymmetry": 0.0, "Vzz_axis": "along c (towards a neighbouring Sc)", "isotope": "69Ga", "quadrupole_coupling_size_MHz": 3.46, "highest_NQR_line_MHz": 1.73}}}, "structure": {"cell": {"a": 4.793, "c": 23.495}, "sites": [["Sc", "6c", 0, 0, 0.1191], ["Sc", "6c", 0, 0, 0.3708], ["Pd", "3a", 0, 0, 0], ["In", "3b", 0, 0, 0.5], ["Ga", "6c", 0, 0, 0.2497]], "relaxed_in": "r²SCAN", "starting_structure": "a calculated one from the Alexandria database"}, "ground_state": {"method": "r²SCAN", "program": "our DFT code", "energy_above_hull_meV_per_atom": 68, "magnetic_order": "none"}, "notes_on_the_results": {"notes": ["By Löwdin's projections, Ga's p orbital along the axis of Vzz holds 0.89 electrons, and the two across it 0.91 each on average. These counts move charge from anions to cations, so they compare only between sites with like neighbours, and to about 0.03 electron. In our tests an imbalance of under 0.2 electron followed the gradient poorly.", "At Sc1, Sc2, Pd and In, a coarser mesh of k-points may change the gradient by up to a quarter, or by 0.04 × 10²¹ V/m² where it is small."]}, "run_times": {"this_property": ["Our DFT code, r²SCAN single point with electric field gradients, 2 runs (8 atoms): 10 s (1,323 k-points) and 16 s (2,916 k-points) on 16 vCPUs (Intel Xeon).", "Our DFT code, r²SCAN single point (8 atoms, 784 k-points): 26 s on 4 vCPUs (Intel Xeon).", "Together these used 8.7 vCPU-minutes."]}}